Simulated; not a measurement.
{"what": "The least recoil energy that knocks F off a surface, as in sputtering and in the ion step of plasma atomic layer etching", "surface": "bare Cu(111), then modified (added F: 1 in the cell, or 1.5 per nm²)", "kick": "It's given to the F atom, along the outward normal.", "series": "Other records change the material, its ending, the modifier, its coverage, the kicked atoms or the angle.", "method": "Born–Oppenheimer molecular dynamics in plane-wave PAW DFT, with r²SCAN in VASP, a cutoff of 400 eV and no dipole correction. It has a shifted 2×2 mesh, Gaussian smearing of 0.2 eV, whose free energy it follows, and the PAW files Cu and F.", "search": "The kicked atoms are given one common velocity, and the rest start still, at 0 K. Velocity Verlet moves them on VASP's forces, with no thermostat and a time step that keeps each move under about 0.1 Å. As bonds stretch, the electrons are solved again from spin-polarised starts, and a lower state is taken. A trial near the threshold then goes back to about where that state became the lower. The energy that it still gains is added to the outward motion of the kicked atoms and their ligands. A trial ends once the leading atom has turned back, or has come clear, with whatever it carries, by 2.5 Å more than the covalent radii's sum and at least 4 Å, or by 0.8 Å less once it's over the whole slab and pulled by under 0.2 eV/Å. One that does neither in 1.6 ps or 700 steps, or that nears the slab's next image, counts as not leaving. One that is clear counts as leaving if it has energy to spare. That is its kinetic energy along the normal, less the binding that remains and the numerical drift of the total energy, of which a hot molecule, or one with atoms that weren't kicked, is charged only its rise's share. The binding comes from the slab and the fragment calculated apart, each neutral and as it stands. Kicks are tried until one that takes it off and one that doesn't lie within 6%. That assumes that a stronger kick never does less, which can fail where the atom runs into others or can take them with it. Where that seemed likely, a weaker kick was tried too.", "limits": "This is one site and one direction, and counts only the first flight. What leaves is taken to be neutral, and the electrons stay in their lowest state that was found. Their total spin is free to change, which a real flight may be too quick for, and would then cost more. There are no vibrations, which would spread the threshold, and no spin–orbit coupling, which would lower it for a heavy open-shell atom. It isn't the ion energy at which sputtering begins, since an ion passes on only part of its energy, and that has to be turned outwards.", "check_against_measurements": "Three thresholds in r²SCAN were checked against electron-beam damage. A threshold's largest part is the energy to free an atom, which was checked by 24 elements' cohesive energies, without zero-point or spin–orbit terms. In r²SCAN those are a mean of 0.36 eV (6%) off, and the differences between elements 0.51 eV (25%), of which 94% have the right sign. The three thresholds meet the marks that were set beforehand, but those differences miss theirs, of 20%, so a comparison between elemental solids is rough. Its bonds to other elements weren't checked.", "slab": "Cu₆₀F, over 66 Å². The slab was cut from the bulk crystal, with 5 atomic layers. The lowest 2 are held at the bulk's places. The modified layer is the lowest, in r²SCAN+rVV10 in our DFT code, of those that learned potentials proposed after 7,036 trial structures. A plasma leaves a layer that is less ordered, and often thicker. Its lattice is r²SCAN+rVV10's, from our DFT code. Its free atoms were relaxed in r²SCAN in VASP, to a largest force of 0.03 eV/Å.", "threshold_in_r²SCAN": {"eV": 4.25, "between_eV": [4.137, 4.365], "found": "where the spare energy vanishes, by interpolation", "the_F_leaves_just_above_it_as": "F", "ratio_to_the_frozen_removal_energy": 1.02}, "doubts": ["Some of these results are doubtful; see the notes after them."], "the_kicked_atoms": {"about": "In r²SCAN, before the kick. Bonds are judged by distance, up to 1.25 times the covalent radii's sum, but none is counted between a compound's cations, and only one for an H on a non-metal. Bader's charges scatter by about 0.1 e between like atoms.", "kicked_mass_Da": 19.0, "depth_of_the_F_under_the_highest_atom_Å": 0.0, "bonds_to_the_rest_Å": {"F–Cu": [2.06, 2.06, 2.08]}, "Bader_charges_e": {"the_kicked_F": -0.73, "mean_of_the_atoms_that_hold_it": {"Cu": 0.19}}}, "frozen_removal_energy": {"about": "The energy to take the kicked atoms far away with every atom frozen, theirs and the slab's, as single points on the r²SCAN structure. The slab and the free atoms are each neutral, and each the lowest that a few starting spins led to. The other methods start from r²SCAN's electronic states, and only rVV10 has long-range dispersion. Nothing relaxes, so it's more than a desorption energy.", "eV": {"r²SCAN": 4.15, "r²SCAN+rVV10": 4.24, "PBEsol": 4.41, "RPBE": 3.68}, "the_methods": "agree that it costs energy", "spread_eV": 0.72, "spread_%_of_r²SCAN's": 17.4, "moments_in_r²SCAN_μB": {"free F": 1, "the slab that is left": 0.01}}, "trials_in_r²SCAN": [{"kick_eV": 4.137, "outcome": "F comes clear, but would fall back", "after_fs": 54, "steps_calculated": 27, "highest_rise_Å": 2.39, "binding_that_remains_eV": 0.88, "spare_eV": -0.12, "gained_by_changes_of_spin_state_eV": 0.04, "drift_of_the_total_energy_%_of_the_kick": 4.7}, {"kick_eV": 4.365, "outcome": "F leaves", "after_fs": 51, "steps_calculated": 28, "highest_rise_Å": 2.4, "binding_that_remains_eV": 0.87, "spare_eV": 0.12, "gained_by_changes_of_spin_state_eV": 0.02, "drift_of_the_total_energy_%_of_the_kick": 4.7}, {"kick_eV": 6.109, "outcome": "F leaves", "after_fs": 38, "steps_calculated": 29, "highest_rise_Å": 2.41, "kinetic_energy_along_the_normal_eV": 2.91, "binding_that_remains_eV": 0.86, "spare_eV": 1.9, "gained_by_changes_of_spin_state_eV": 0.01, "drift_of_the_total_energy_%_of_the_kick": 2.5}], "the_slowest_flight_that_left": {"about": "In r²SCAN, after the kick of 4.365 eV. The rise, the kinetic energy and the pull are along the normal, for the centre of mass of the kicked atoms with any ligands that hung on them, less any that have broken away. Their moment is that within the PAW spheres, which hold only part of it.", "columns": ["fs", "rise_Å", "kinetic_energy_eV", "the_cell's_potential_energy_eV", "pull_back_eV_per_Å", "moment_μB"], "rows": [[8.25, 0.53, 3.69, 0.72, 2.03, 0.0], [17.72, 1.07, 2.6, 1.81, 2.0, 0.0], [27.1, 1.51, 1.85, 2.55, 1.42, 0.0], [40.57, 2.04, 1.33, 3.06, 0.6, 0.41]], "hardest_pull_eV_per_Å": 2.17, "at_a_rise_of_Å": 0.62, "as_F_comes_clear": {"angle_from_the_normal_deg": 0, "kinetic_energy_of_its_sideways_motion_eV": 0.0, "kinetic_energy_of_the_slab_eV": 0.12, "largest_move_of_an_atom_of_the_slab_Å": 0.12}}, "least_energy_of_a_particle_that_could_give_the_kick": {"about": "By the kinematics of one elastic head-on collision, from the r²SCAN threshold. They hold only for one direct hit from behind the atom, as by an electron that has crossed a thin foil, and aren't thresholds for a plasma's ions.", "an_ion_eV": {"He": 7.4, "Ne": 4.26, "Ar": 4.87, "Kr": 7.06, "Xe": 9.63}, "an_electron_keV": 35.6}, "tests_of_the_method": {"The frozen removal energy in r²SCAN on a shifted 4×4 mesh": {"eV": 4.11, "difference_eV": -0.04, "difference_%": -1.1}}, "structure": {"about": "In Å, with atoms counted from 0.", "cell": [[8.721, 0.0, 0.0], [-4.36, 7.553, 0.0], [0.0, 0.0, 23.6]], "symbols": ["Cu", "Cu", "Cu", "Cu", "Cu", "Cu", "Cu", "Cu", "Cu", "Cu", "Cu", "Cu", "Cu", "Cu", "Cu", "Cu", "Cu", "Cu", "Cu", "Cu", "Cu", "Cu", "Cu", "Cu", "Cu", "Cu", "Cu", "Cu", "Cu", "Cu", "Cu", "Cu", "Cu", "Cu", "Cu", "Cu", "Cu", "Cu", "Cu", "Cu", "Cu", "Cu", "Cu", "Cu", "Cu", "Cu", "Cu", "Cu", "Cu", "Cu", "Cu", "Cu", "Cu", "Cu", "Cu", "Cu", "Cu", "Cu", "Cu", "Cu", "F"], "positions": [[-1.454, 2.518, 2.0], [-1.454, 5.035, 2.0], [-3.634, 6.294, 2.0], [0.727, 1.259, 2.0], [0.727, 3.776, 2.0], [2.907, 0.0, 2.0], [2.907, 2.518, 2.0], [2.907, 5.035, 2.0], [0.727, 6.294, 2.0], [5.087, 1.259, 2.0], [5.087, 3.776, 2.0], [7.267, 0.0, 2.0], [-0.727, 1.259, 4.056], [-0.727, 3.776, 4.056], [-2.907, 5.035, 4.056], [1.454, 0.0, 4.056], [1.454, 2.518, 4.056], [-0.727, 6.294, 4.056], [3.634, 1.259, 4.056], [3.634, 3.776, 4.056], [1.454, 5.035, 4.056], [5.814, 0.0, 4.056], [5.814, 2.518, 4.056], [3.634, 6.294, 4.056], [0.006, -0.006, 6.134], [0.006, 2.507, 6.142], [-2.179, 3.781, 6.15], [-2.181, 6.292, 6.172], [2.181, 1.252, 6.133], [-0.008, 5.037, 6.134], [4.354, -0.003, 6.133], [4.366, 2.527, 6.15], [2.18, 3.777, 6.118], [2.169, 6.293, 6.141], [6.541, 1.258, 6.118], [4.364, 5.038, 6.149], [-3.628, 6.294, 8.258], [0.734, 1.242, 8.243], [-1.452, 2.515, 8.187], [-1.457, 5.04, 8.258], [2.903, -0.006, 8.254], [0.726, 3.778, 8.18], [0.709, 6.292, 8.242], [5.088, 1.256, 8.179], [2.904, 2.517, 8.179], [2.904, 5.035, 8.186], [7.269, 0.0, 8.18], [5.095, 3.79, 8.25], [-2.946, 4.967, 10.328], [1.411, 0.059, 10.333], [-0.745, 1.252, 10.245], [-0.711, 3.738, 10.236], [-0.656, 6.286, 10.333], [1.454, 2.524, 10.24], [1.456, 5.017, 10.245], [5.819, 0.004, 10.24], [3.645, 1.278, 10.23], [3.614, 3.767, 10.247], [3.592, 6.288, 10.236], [5.815, 2.497, 10.247], [-2.176, 6.307, 11.728]], "held_atoms": [0, 1, 2, 3, 4, 5, 6, 7, 8, 9, 10, 11, 12, 13, 14, 15, 16, 17, 18, 19, 20, 21, 22, 23], "kicked_atoms": [60], "direction_of_the_kick": [0, 0, 1], "moves_of_over_0.2_Å_by_the_end_of_the_trial_at_4.365_eV": {"F 60": [0.0, 0.0, 2.4]}}, "notes_on_the_results": {"doubts": ["At 4.137 eV much binding remained where the trajectory stopped, 0.88 eV (21% of the kick). That usually means that the fragment still shares charge with the slab, which r²SCAN exaggerates. Any further loss to the slab is neglected.", "At 4.365 eV much binding remained where the trajectory stopped, 0.87 eV (20% of the kick). That usually means that the fragment still shares charge with the slab, which r²SCAN exaggerates. Any further loss to the slab is neglected."]}, "run_times": ["r²SCAN relaxation in VASP, 2 runs (61 atoms): 851 to 3,682 s each on 32 vCPUs (AMD EPYC, Intel Xeon).", "single point in VASP (r²SCAN), 7 runs (60 to 61 atoms): 261 to 1,382 s each on 32 vCPUs (AMD EPYC, Intel Xeon).", "single points of a free atom or molecule in VASP, in several spin states (r²SCAN) (1 atoms): 45 s on 16 vCPUs (AMD EPYC).", "a leg of a r²SCAN trajectory in VASP, 7 runs (61 atoms): 3,914 to 7,059 s each on 32 vCPUs (AMD EPYC, Intel Xeon).", "single points in VASP (r²SCAN, r²SCAN+rVV10, PBEsol, RPBE), 2 runs (60 to 61 atoms): 369 to 1,057 s each on 32 vCPUs (AMD EPYC, Intel Xeon).", "single points of a free atom or molecule in VASP, in several spin states (r²SCAN, r²SCAN+rVV10, PBEsol, RPBE) (1 atoms): 59 s on 16 vCPUs (AMD EPYC).", "r²SCAN single point in VASP, with Bader's charges by critic2 (61 atoms): 236 s on 32 vCPUs (AMD EPYC)."]}